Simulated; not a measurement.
{"fragment": "CF2C(O)CHC(CF3)O", "formula": "C5HO2F5", "face": "η₂-CuAl(001)", "about": "Part of a network of reactions for the thermal atomic layer deposition of CuAl on itself. The slab was cut from the crystal at rev-vdW-DF2's lattice (a = 12.064, b = 4.085, c = 6.914 Å), and is 11.3 Å thick, with its lowest 70% of atoms held and Al and Cu outermost. That cell is monoclinic, with β = 124.9°. In rev-vdW-DF2 it had the lowest surface energy of 43 endings of 6 low-index faces that aren't polar, each in its smallest cell, at chemical potentials midway between those of the film's equilibria with its two neighbouring solids. In rev-vdW-DF2's tests of this slab with Cl, CO and an adatom, a finer k-mesh than the energies' moved an energy of adsorption by up to 0.02 eV (1.6%), a wider cell (where the site was the same) by 0.01 eV (1.1%), and more held layers by 0.05 eV (3.6%), where the percentages are of those energies' mean size. The film is taken to be this form of the crystal, though it may grow in another, or be amorphous.", "method": "Plane-wave PAW DFT. rev-vdW-DF2 made the structures and vibrations, from starts that learned potentials proposed, and r²SCAN+rVV10, optB88-vdW and RPBE are single points on those structures. optB88-vdW is close kin to rev-vdW-DF2, so their agreement shows little, and RPBE has no dispersion, so it binds large fragments too weakly. A star marks what is adsorbed. Each fragment is alone in its cell on a clean face, where a film that grows is crowded and rough. Energies are electronic, with no zero-point energy unless they say so. The slab is Al72Cu66, with its lowest 96 atoms held, in a cell of 1.48 nm² by 30 Å, with a dipole correction. Its k-mesh is 2×2 shifted for structures and 3×3 shifted for energies, which are extrapolated from a Gaussian smearing of 0.2 eV. Each energy had a search for lower electronic states. rev-vdW-DF2's also tested for a magnet, and the other methods have spin only where it found one. Free molecules and solids were relaxed in rev-vdW-DF2 too, in cells and meshes of their own, and each method has one cutoff for them and the slab. Atoms count as bonded within 1.22 times the sum of their covalent radii plus 0.1 Å, and hollows of different stacking aren't told apart. Wavenumbers are with the slab held still, so by the reduced mass the stretch of a bond to one of its atoms is too low, by up to about half where that atom is much the lighter.", "search": "The learned potential PET-MAD relaxed 112 starts, which were made by docking it at random sites. It then tried 96 changes to the lowest. Another learned potential relaxed 144 more starts. DFT relaxed 4 of the proposed structures.", "known_errors": ["Against 9 binding energies of H, O and small molecules on Ru, Rh and Ir, derived from measurements, the mean absolute error was 0.33 eV (29% of the mean size) in rev-vdW-DF2, 0.49 (43%) in r²SCAN+rVV10, 0.33 (29%) in optB88-vdW and 0.29 (25%) in RPBE. In rev-vdW-DF2, all of them were too strong. RPBE's error is mostly that of NH₃ and two alkanes, which it binds too weakly or not at all. In rev-vdW-DF2, 7 differences between them of over 0.2 eV (0.61 on average) were 25% off, and 100% had the right sign. So rev-vdW-DF2 missed our pass mark (0.2 eV and 25%, with differences under 50% off and 85% right in sign). Trends between faces are barely tested. No measured case had a halogen, a precursor or a large ligand, or was on Mo or a compound.", "A random 75 early fragments were searched again, about three times as hard and from another seed. In rev-vdW-DF2 that found a state over 0.1 eV lower (3% of a mean formation energy) in 6 of them, by at most 0.8 eV. The larger ones among them had had about 50 to 65 starts on PET-MAD, where later ones have 112."], "first_starts_that_became_something_else_on_PET-MAD": {"CF3C(O)CHC(CF)O* + F*": 18, "CF2C(O)CHC(CF2)O* + F*": 15, "CF2C(O)CHC(CF)O* + 2 F*": 6, "CF2CCHC(CF)O* + 2 F* + O*": 1, "others": 3}, "formation_energy_eV": {"reaction": "2 H2O(g) + 5 CH4(g) + 5 HF(g) → CF2C(O)CHC(CF3)O* + 14 H2(g)", "rev-vdW-DF2": 6.74, "r²SCAN+rVV10": 7.46, "optB88-vdW": 6.21, "RPBE": 9.36, "range": "3.15 eV, 42% of their mean size (1.25 eV without RPBE)", "signs": "agree"}, "in_rev-vdW-DF2": {"bonded": "O to 1 Al (×2); C to 1 Al", "bonds_to_the_slab_Å": {"O1–Al(s)": [1.81], "O6–Al(s)": [1.82], "C11–Al(s)": [2.13]}, "own_bonds_Å": {"O1–C2": 1.29, "C2–C3": 1.42, "C3–C5": 1.38, "C5–O6": 1.3, "C5–C7": 1.53, "C7–F8": 1.36, "C7–F9": 1.35, "C7–F10": 1.35, "C2–C11": 1.48, "C11–F12": 1.38, "C11–F13": 1.4}, "bader_charge_e": -1.97, "bader_charges_e": {"O1": -1.33, "C2": 0.74, "C3": -0.02, "C5": 0.73, "O6": -1.32, "C7": 1.74, "F8": -0.63, "F9": -0.63, "F10": -0.62, "C11": 0.58, "F12": -0.64, "F13": -0.66}, "work_function_eV": {"clean": 4.1, "with_it": 4.6}, "largest_move_of_a_slab_atom_Å": 0.36, "poses_and_their_eV_above_it_on_the_structures_mesh": [["O to 1 Al (×2); C to 1 Al", 0.0], ["O to 1 Al; C to 1 Al (×2); C to 1 Cu; O to 2 Al", 0.15]], "structure_Å": "O1 0.00 0.00 1.78; C2 1.12 -0.22 2.39; C3 1.73 0.79 3.19; H4 2.42 0.47 3.97; C5 1.49 2.13 3.02; O6 0.91 2.71 2.00; C7 2.01 3.14 4.05; F8 2.95 3.94 3.48; F9 2.57 2.55 5.12; F10 1.01 3.94 4.49; C11 1.83 -1.48 2.12; F12 2.83 -1.73 3.03; F13 0.98 -2.60 2.17; Al(s) -0.75 -0.21 0.14; Al(s) 1.34 2.68 0.24; Al(s) 2.68 -1.18 0.19"}, "doubts": ["Some of these results are doubtful; see the notes after them."], "notes_on_the_results": {"doubts": ["In DFT 1 of its 4 starts didn't stay whole, and the lowest of those became CF3C(O)CHC(CF)O* + F*, so this minimum may be a high and short-lived one, whose energy is no guide to how strongly the face binds it."]}, "run_times": ["a search for a fragment's poses with the learned potential PET-MAD (151 atoms): 2,039 s on 16 vCPUs (AMD EPYC).", "relaxations with a learned potential, and not DFT (151 atoms): 33 s on one shared H100.", "rev-vdW-DF2 relaxation of a slab, 5 runs (138 to 151 atoms): 83 to 850 s each on 16 vCPUs (AMD EPYC, Intel Xeon).", "rev-vdW-DF2 single point on a slab, with a search for lower electronic states, 3 runs (138 to 151 atoms): 58 to 1,084 s each on 16 vCPUs (AMD EPYC, Intel Xeon).", "r²SCAN+rVV10 single point on a slab, with a search for lower electronic states, 2 runs (138 to 151 atoms): 311 to 483 s each on 16 vCPUs (AMD EPYC).", "optB88-vdW single point on a slab, with a search for lower electronic states, 2 runs (138 to 151 atoms): 172 to 238 s each on 16 vCPUs (Intel Xeon).", "RPBE single point on a slab, with a search for lower electronic states, 2 runs (138 to 151 atoms): 166 to 173 s each on 16 vCPUs (Intel Xeon).", "rev-vdW-DF2 force constants of an adsorbate by finite differences in the DFT code, 3 runs (151 atoms): 1,101 to 1,815 s each on 16 vCPUs (AMD EPYC, Intel Xeon)."]}